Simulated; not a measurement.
{"material": "amorphous Si₇₈Y₂₂ oxynitride with 33% N", "family": "silicate glasses and oxynitrides", "design": {"base": "Si", "second": "Y", "second_percent": 22, "third": null, "third_percent": 0, "fourth": null, "fourth_percent": 0, "nitrogen": 33}, "nominal_atomic_percent": {"N": 20.42, "O": 41.45, "Si": 29.74, "Y": 8.39}, "method": "One cell of this glass, which learned potentials quenched from the melt and DFT then relaxed. One cell's values scatter about the glass's. Springs kept the hot anions from pairing. So fast a quench leaves more disorder than a real glass has, and the composition may really crystallise or unmix. VASP then calculated the cells in r²SCAN+rVV10 at one k-point, without spin. A cell counts as relaxed if no force is over 0.15 eV/Å. A learned potential proposes how the ions follow a strain or a field, and directions in which it slides are pinned. That can leave one cell's modulus a fifth too high. The moduli are Voigt's averages, an upper bound. Neighbours are counted within 1.32 times the cation's usual distance to its three nearest anions, and their means are over the cations. The mean bond length averages each kind of bond's median. The formation energy is from the elements' crystals and molecules, whose runs had their own cutoff and k-meshes, with no correction. The electrons' responses are plain r²SCAN's. The spectrum is of independent electrons on a finer mesh, with the empty bands raised by HSE06's shift. Tauc's line is fitted where α is 30,000 to 200,000 per cm, and no gap is given where it ends well below the cells' lowest transitions. The index is at 633 nm, from ε∞ in a finite field, with that spectrum's dispersion.", "check_against_measurements": {"summary": "Against measurements on dense films and bulk glasses of oxides and oxynitrides, this method's mean error, and its root-mean-square error in a change, were: density 1% low and 5% (45 cases); Young's modulus 18% low and 21% (29 cases); index 1% high and 3% (34 cases); dielectric constant κ 3% low and 37% (76 cases); Tauc gap 13% low and 23% (31 cases, and 1 with no value). Over amorphous materials of all sorts, they were 1% high and 2% for 50 bond lengths, and 1% high and 13% for 53 coordination numbers. No formation energy or thermal conductivity was compared.", "properties": {"density": {"bar": "met", "least_change_taken_as_resolved": "12%"}, "Young's modulus": {"bar": "missed, with an error in a change of 21% (23% among films), against a bar of 11% and 64% for predicting no change", "least_change_taken_as_resolved": "26%"}, "refractive index": {"bar": "missed, with an error in a change of 4.1% among films, against a bar of 3.5% and 19% for predicting no change", "least_change_taken_as_resolved": "7%"}, "dielectric constant κ": {"bar": "missed, with an error in a change of 37% (45% among films), against a bar of 15% and 90% for predicting no change", "least_change_taken_as_resolved": "57%"}, "Tauc gap": {"bar": "missed, with an error in a change of 23%, against a bar of 9% and 39% for predicting no change", "least_change_taken_as_resolved": "26%"}, "mean bond length": {"bar": "missed, with an error in a change of 2.7% among films, against a bar of 2% and 22% for predicting no change", "least_change_taken_as_resolved": "4%"}, "mean coordination number": {"bar": "missed, with an error in a change of 13% (15% among films), against a bar of 10% and 69% for predicting no change", "least_change_taken_as_resolved": "17%"}}}, "atoms_in_the_cell": {"N": 21, "O": 42, "Si": 30, "Y": 9}, "density_g_per_cm3": 3.212, "youngs_modulus_gpa": 115.986, "mean_coordination": 4.41, "mean_bond_length_angstrom": 1.87, "formation_energy_ev_per_atom": -2.468, "bulk_modulus_gpa": 85.294, "shear_modulus_gpa": 45.543, "failures": [], "structure_from_the_learned_potential": {"cubic_cell_side_angstrom": 11.069, "positions_angstrom": {"N": [[5.894, 2.538, 8.179], [9.61, 4.809, 0.056], [10.337, 5.133, 2.979], [9.429, 6.719, 9.604], [6.405, 9.87, 6.417], [8.96, 9.605, 5.463], [3.408, 2.702, 6.604], [7.324, 7.363, 5.528], [6.361, 10.518, 9.193], [3.468, 0.541, 9.757], [7.402, 4.073, 2.663], [5.452, 1.127, 1.39], [7.757, 4.158, 9.517], [4.334, 3.645, 2.491], [4.334, 0.269, 7.232], [4.061, 9.205, 8.373], [5.514, 5.782, 1.602], [3.082, 2.397, 0.74], [9.035, 9.581, 10.211], [8.168, 8.668, 8.064], [5.669, 5.308, 4.434]], "O": [[2.15, 8.223, 9.785], [7.511, 10.689, 1.017], [1.0, 1.004, 10.691], [1.089, 8.695, 3.307], [3.589, 9.783, 2.719], [8.371, 2.869, 6.976], [9.132, 8.879, 1.908], [5.979, 8.277, 1.92], [0.317, 6.833, 0.688], [8.363, 2.477, 0.771], [4.605, 7.525, 10.712], [4.145, 6.548, 6.26], [1.557, 10.783, 7.792], [3.609, 1.416, 3.49], [7.614, 1.295, 3.06], [1.639, 4.365, 2.178], [7.921, 6.611, 2.67], [2.092, 10.559, 4.73], [1.779, 7.374, 7.265], [2.229, 2.903, 9.238], [0.646, 2.861, 7.244], [8.432, 5.037, 4.888], [10.912, 8.53, 8.45], [10.288, 0.962, 6.034], [9.593, 2.755, 3.346], [7.342, 6.668, 0.004], [6.23, 10.348, 3.429], [5.752, 1.595, 5.566], [4.579, 7.885, 4.129], [6.837, 4.979, 7.015], [2.943, 5.704, 4.117], [0.77, 6.047, 9.349], [2.211, 4.857, 7.207], [9.919, 2.395, 9.739], [3.225, 5.203, 0.328], [0.83, 3.194, 4.253], [10.068, 0.133, 1.066], [8.769, 0.252, 8.128], [3.394, 7.381, 1.835], [0.23, 2.426, 1.64], [3.731, 6.437, 8.715], [1.388, 0.051, 2.128]], "Si": [[2.467, 1.707, 10.357], [3.112, 10.738, 8.333], [5.752, 4.596, 2.832], [6.791, 6.868, 1.484], [8.254, 2.623, 2.397], [2.183, 3.271, 7.624], [3.721, 7.923, 9.395], [4.183, 1.917, 2.055], [8.997, 10.004, 0.792], [6.628, 0.289, 2.201], [8.31, 5.642, 10.229], [8.665, 5.187, 3.247], [0.391, 0.899, 1.16], [7.049, 5.726, 5.577], [4.884, 1.921, 6.953], [5.458, 10.093, 7.805], [0.067, 3.58, 2.821], [4.189, 6.418, 0.744], [2.984, 3.973, 1.358], [4.306, 6.35, 4.683], [2.982, 6.25, 7.309], [7.748, 8.728, 6.418], [7.967, 10.166, 8.958], [8.978, 3.33, 10.56], [7.192, 3.613, 7.903], [10.71, 6.029, 10.568], [1.099, 7.531, 8.75], [1.965, 10.037, 3.193], [9.41, 8.288, 9.118], [4.44, 8.405, 2.607]], "Y": [[0.158, 10.106, 5.867], [10.177, 3.144, 5.69], [1.044, 6.624, 2.621], [4.531, 10.885, 4.883], [10.822, 1.121, 8.43], [7.935, 0.633, 6.079], [2.977, 3.406, 4.519], [7.901, 8.761, 3.673], [5.596, 1.254, 10.132]]}}, "structure_relaxed_by_dft": {"cubic_cell_side_angstrom": 11.049, "positions_angstrom": {"N": [[5.869, 2.545, 8.177], [9.612, 4.786, 0.054], [10.315, 5.123, 2.977], [9.428, 6.7, 9.59], [6.397, 9.851, 6.398], [8.95, 9.579, 5.446], [3.393, 2.692, 6.591], [7.318, 7.345, 5.521], [6.358, 10.524, 9.175], [3.467, 0.519, 9.756], [7.386, 4.052, 2.672], [5.442, 1.125, 1.391], [7.75, 4.15, 9.498], [4.326, 3.643, 2.472], [4.327, 0.273, 7.228], [4.067, 9.186, 8.349], [5.507, 5.776, 1.596], [3.069, 2.391, 0.736], [9.021, 9.558, 10.2], [8.151, 8.649, 8.053], [5.66, 5.307, 4.427]], "O": [[2.152, 8.217, 9.762], [7.494, 10.637, 1.035], [0.987, 0.98, 10.666], [1.08, 8.69, 3.32], [3.574, 9.779, 2.703], [8.345, 2.863, 6.973], [9.128, 8.826, 1.904], [5.972, 8.27, 1.906], [0.351, 6.819, 0.677], [8.322, 2.462, 0.767], [4.61, 7.523, 10.693], [4.147, 6.561, 6.249], [1.551, 10.764, 7.78], [3.607, 1.416, 3.496], [7.6, 1.274, 3.071], [1.628, 4.358, 2.175], [7.894, 6.588, 2.673], [2.1, 10.544, 4.731], [1.784, 7.368, 7.24], [2.212, 2.885, 9.22], [0.632, 2.868, 7.231], [8.413, 5.017, 4.892], [10.892, 8.514, 8.433], [10.26, 0.982, 6.006], [9.578, 2.743, 3.335], [7.339, 6.657, 0.001], [6.193, 10.313, 3.425], [5.748, 1.603, 5.562], [4.574, 7.887, 4.113], [6.807, 4.974, 7.011], [2.935, 5.708, 4.101], [0.781, 6.025, 9.315], [2.212, 4.853, 7.182], [9.892, 2.357, 9.738], [3.22, 5.195, 0.312], [0.825, 3.187, 4.248], [10.032, 0.133, 1.093], [8.771, 0.242, 8.1], [3.386, 7.376, 1.824], [0.225, 2.43, 1.621], [3.73, 6.419, 8.706], [1.381, 0.068, 2.13]], "Si": [[2.456, 1.688, 10.34], [3.109, 10.711, 8.322], [5.743, 4.592, 2.828], [6.78, 6.861, 1.477], [8.231, 2.604, 2.396], [2.172, 3.267, 7.608], [3.725, 7.912, 9.378], [4.17, 1.916, 2.056], [8.984, 9.968, 0.801], [6.607, 0.275, 2.205], [8.306, 5.627, 10.214], [8.648, 5.169, 3.249], [0.377, 0.899, 1.154], [7.027, 5.714, 5.57], [4.868, 1.925, 6.945], [5.458, 10.082, 7.788], [0.067, 3.577, 2.812], [4.184, 6.409, 0.738], [2.972, 3.969, 1.349], [4.302, 6.353, 4.669], [2.987, 6.242, 7.293], [7.735, 8.715, 6.406], [7.96, 10.149, 8.944], [8.964, 3.313, 10.545], [7.169, 3.612, 7.896], [10.712, 6.006, 10.548], [1.101, 7.52, 8.727], [1.961, 10.03, 3.189], [9.392, 8.267, 9.103], [4.436, 8.407, 2.589]], "Y": [[0.143, 10.099, 5.831], [10.149, 3.159, 5.681], [1.043, 6.623, 2.627], [4.518, 10.86, 4.883], [10.806, 1.116, 8.403], [7.914, 0.658, 6.052], [2.958, 3.402, 4.508], [7.886, 8.737, 3.661], [5.58, 1.262, 10.127]]}}, "run_times": ["melt and quench on the learned potential PET-MAD-S 1.6 (with VASP's single points, to correct its pressure), 6 runs (97 to 102 atoms): 9,374 to 9,666 s each on 4 vCPUs (AMD EPYC).", "r²SCAN+rVV10 relaxation in VASP, 6 runs (97 to 102 atoms): 239 to 724 s each on 16 vCPUs (AMD EPYC).", "r²SCAN response to a field in VASP, 4 runs (97 to 102 atoms): 1,056 to 2,301 s each on 16 vCPUs (AMD EPYC).", "r²SCAN+rVV10 force constants in VASP, 4 runs (97 to 102 atoms): 328 to 2,088 s each on 16 vCPUs (AMD EPYC, Intel Xeon).", "r²SCAN+rVV10 elastic constants in VASP, 6 runs (97 to 102 atoms): 596 to 1,551 s each on 16 vCPUs (AMD EPYC).", "HSE06 levels in VASP, 4 runs (97 to 102 atoms): 140 to 243 s each on 16 vCPUs (AMD EPYC).", "r²SCAN optical spectrum in VASP, 4 runs (97 to 102 atoms): 489 to 835 s each on 16 vCPUs (AMD EPYC)."]}